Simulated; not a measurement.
{"formula": "NdCu9Sn4", "space_group": "I4/mcm", "property": "relaxed structure and formation energy", "method": {"name": "r²SCAN", "program": "our DFT code", "known_error": "On compounds of trivalent lanthanides with 4f in the core in our tests, it missed measured volumes by 1.5% and five formation enthalpies by 0.1 eV per atom on average. Its competing phases and elements may have used any of our builds. Put on one zero, their energies agreed within 0.13 meV per atom in nine of ten, but about one magnetic run in fifty ended in another state."}, "notes": ["A learned potential took the relaxation's first steps, and DFT finished it. No distortion of lower symmetry was looked for, except any that an order of spins or orbitals brings, so the crystal may be unstable against one.", "The values with spin–orbit coupling rest on a further run, with no atom moved. All the others leave it out. The coupling's change in the states at the Fermi level is from a coarse mesh of k-points, which in our tests left it up to 0.06 per eV per atom off.", "The hull is built from a list of measured and predicted phases of these elements, in the same method. Most of those were relaxed by a learned potential and then loosely by DFT, which in a few left the potential's cell as it was.", "The states at the Fermi level are averaged over about 0.1 eV.", "A label such as Cu1 counts that element's sites, in the structure's order.", "The formation energy is relative to double hcp Nd, fcc Cu and grey Sn.", "Our list of phases has no other structure of this formula, so none was compared.", "Nd is calculated as trivalent, with its 4f electrons held in the core, so their moment and levels are left out. Its PAW file is pslibrary's, regenerated with an added f projector that was set by agreement with VASP.", "Holding 4f in the core leaves false steps in formation energy from one lanthanide to the next. The energy above the hull mostly cancels these steps. r²SCAN puts grey tin, the reference for Sn, about 0.1 eV per atom too far below white tin, the metal (against the real difference in Mehl et al., arXiv:2010.07168). So a metal's formation energy can be about 0.1 eV too high for each Sn atom, as our fit to measured intermetallics also finds, with a wide scatter. That changes its energy above the hull only where elemental Sn is a competing phase. A frozen 4f shell overstates the lanthanides' contraction.", "Its values with spin–orbit coupling are our DFT code's without it, plus the changes that VASP finds in r²SCAN, since our DFT code can't add it with our PAW files that hold 4f electrons in the core."], "structure": {"cell": {"a": 8.564, "c": 12.318}, "sites": [["Nd", "4a", 0, 0, 0.25], ["Cu", "4d", 0, 0.5, 0], ["Cu", "16k", 0.0549, 0.2006, 0], ["Cu", "16l", 0.1082, 0.6082, 0.3265], ["Sn", "16l", 0.1854, 0.6854, 0.1269]], "relaxed_in": "r²SCAN", "before_relaxation": {"source": "a calculated one from the Materials Project", "space_group": "I4/mcm", "cell": {"a": 8.636, "c": 12.436}, "sites": [["Nd", "4a", 0, 0, 0.25], ["Cu", "4d", 0, 0.5, 0], ["Cu", "16k", 0.0556, 0.1991, 0], ["Cu", "16l", 0.109, 0.609, 0.3263], ["Sn", "16l", 0.1851, 0.6851, 0.1273]]}}, "values": {"formation_energy_eV_per_atom": -0.162, "energy_above_hull_meV_per_atom": 0, "band_gap_eV": 0.0, "states_at_fermi_level_per_eV_per_atom": 0.22, "unenhanced_sommerfeld_coefficient_mJ_per_K2_per_mol_of_atoms": 0.51, "density_g_per_cm3": 8.76, "volume_Å3_per_atom": 16.13, "magnetic_order_without_4f_moments": "none", "formation_energy_with_spin_orbit_eV_per_atom": -0.16, "band_gap_with_spin_orbit_eV": 0.0, "states_at_fermi_level_with_spin_orbit_per_eV_per_atom": 0.22, "dimensions_of_bonding": 3, "is_polar": false, "nearest_neighbours_Å": {"Cu–Cu": 2.51, "Cu–Sn": 2.57, "Nd–Sn": 3.48}, "neighbours": {"Nd": "8 Sn at 3.48 Å and 16 Cu (8 at 3.56 and 8 at 3.61 Å)", "Cu1": "8 Cu (4 at 2.51 and 4 at 2.61 Å) and 4 Sn at 2.74 Å [icosahedron]", "Cu2": "6 Cu at 2.52 to 2.96 Å, 4 Sn (2 at 2.72 and 2 at 2.76 Å) and 2 Nd at 3.56 Å", "Cu3": "6 Cu at 2.51 to 2.73 Å, 4 Sn (1 at 2.57, 1 at 2.63 and 2 at 2.66 Å) and 2 Nd at 3.61 Å", "Sn": "9 Cu at 2.57 to 2.76 Å, 2 Sn at 3.13 and 3.41 Å and 2 Nd at 3.48 Å"}, "lowest_mixture_of_other_formulas": [{"formula": "Cu", "share_of_atoms": 0.5}, {"formula": "NdCu2Sn2", "space_group": "P4/nmm", "share_of_atoms": 0.357, "formation_energy_eV_per_atom": -0.452, "structure_is_by_analogy": true}, {"formula": "Sn", "share_of_atoms": 0.143}], "energy_above_that_mixture_meV_per_atom": 0}, "notes_on_the_results": {"notes": ["The relaxed crystal is itself among the listed phases, one from the Materials Project, and the Materials Project or the COD lists a sample in its space group.", "No lower state came from starting with parallel spins."]}, "run_times": {"relaxation_and_ground_state": ["The learned potential PET-OMat, first guess at the structure, which DFT may not use (28 atoms): 13 s on 4 vCPUs (AMD EPYC).", "Our DFT code, r²SCAN single point, 5 runs (28 atoms): from 14 s (75 k-points, light settings) to 48 s (200 k-points) on 4 vCPUs, summing to 2.7 min.", "Our DFT code, r²SCAN relaxation (28 atoms, 5×5×5 k-mesh, 5 steps): 68 s on 4 vCPUs (Intel Xeon 6975P-C).", "Our DFT code, r²SCAN single point with band energies (28 atoms, 5×5×5 k-mesh, bands at 59 k-points): 5.1 min on 4 vCPUs (AMD EPYC 7R43)."]}}